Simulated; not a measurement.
{"formula": "Ti5Zn2Ga5", "space_group": "C2/m", "property": "electric field gradients and quadrupole couplings", "method": {"name": "r²SCAN", "program": "dft", "known_error": "In our tests on 74 crystals, 83 quadrupole couplings of various elements lay typically 10% from the measured ones, and within 25% four times in five, though small ones can be far off."}, "notes": ["The gradients are for atoms at rest. Vzz is the tensor's principal value of largest size. A coupling is the size of eQVzz/h, for the isotope's tabulated quadrupole moment Q (Stone, IAEA, INDC(NDS)-0833, 2021). A site's number counts its element's sites in the structure's order."], "caution": "Some of these results are doubtful; see the notes after them.", "values": {"sites": {"Ti1": {"Vzz_1e21_V_per_m2": -6.36, "asymmetry": 0.65, "isotope": "49Ti", "quadrupole_coupling_size_MHz": 38.0, "highest_NQR_line_MHz": 7.78}, "Ti2": {"Vzz_1e21_V_per_m2": -4.36, "asymmetry": 0.43, "isotope": "49Ti", "quadrupole_coupling_size_MHz": 26.1, "highest_NQR_line_MHz": 5.48}, "Ti3": {"Vzz_1e21_V_per_m2": -1.74, "asymmetry": 0.7, "isotope": "49Ti", "quadrupole_coupling_size_MHz": 10.4, "highest_NQR_line_MHz": 2.1}, "Zn": {"Vzz_1e21_V_per_m2": 3.49, "asymmetry": 0.26, "isotope": "67Zn", "quadrupole_coupling_size_MHz": 10.3, "highest_NQR_line_MHz": 3.05}, "Ga1": {"Vzz_1e21_V_per_m2": -5.99, "asymmetry": 0.94, "Vzz_axis": "along b", "isotope": "69Ga", "quadrupole_coupling_size_MHz": 24.8, "highest_NQR_line_MHz": 14.1}, "Ga2": {"Vzz_1e21_V_per_m2": 6.16, "asymmetry": 0.81, "Vzz_axis": "at 90° to its shortest bond (to Zn)", "isotope": "69Ga", "quadrupole_coupling_size_MHz": 25.5, "highest_NQR_line_MHz": 14.1}, "Ga3": {"Vzz_1e21_V_per_m2": 6.08, "asymmetry": 0.84, "Vzz_axis": "towards a neighbouring Ga", "isotope": "69Ga", "quadrupole_coupling_size_MHz": 25.1, "highest_NQR_line_MHz": 14.0}}}, "structure": {"cell": {"a": 13.64, "b": 4.084, "c": 8.506, "beta": 128.04}, "sites": [["Ti", "2a", 0, 0, 0], ["Ti", "4i", 0.0966, 0, 0.7795], ["Ti", "4i", 0.1767, 0, 0.5265], ["Zn", "4i", 0.3484, 0, 0.9602], ["Ga", "2d", 0, 0.5, 0.5], ["Ga", "4i", 0.2619, 0, 0.21], ["Ga", "4i", 0.432, 0, 0.7321]], "relaxed_in": "r²SCAN", "starting_structure": "a calculated one from the Alexandria database"}, "ground_state": {"method": "r²SCAN", "program": "dft", "energy_above_hull_meV_per_atom": 67, "magnetic_order": "none"}, "notes_on_the_results": {"notes": ["By Löwdin's projections, Ga1's p orbital along the axis of Vzz holds 0.99 electrons, and the two across it 0.75 each on average; Ga2's p orbital along the axis of Vzz holds 0.90 electrons, and the two across it 0.99 each on average; Ga3's p orbital along the axis of Vzz holds 0.85 electrons, and the two across it 0.99 each on average. These counts move charge from anions to cations, so they compare only between sites with like neighbours, and to about 0.03 electron. In our tests such counts followed large changes of a gradient, but not always those of about 10%.", "At Ti1, Ti2, Ti3 and Zn, a coarser mesh of k-points may change the gradient by up to a quarter, or by 0.04 × 10²¹ V/m² where it is small.", "Where the asymmetry is near 1, Vzz's sign and axis say little."]}, "run_times": {"this_property": ["r²SCAN single point with electric field gradients, 2 runs (12 atoms): 20 s (480 k-points) and 46 s (1,080 k-points) on 16 vCPUs (Intel Xeon).", "r²SCAN single point (12 atoms, 480 k-points): 30 s on 16 vCPUs (Intel Xeon).", "Together these used 26 vCPU-minutes."]}}